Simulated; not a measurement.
{"formula": "Ba5Ta4O15", "space_group": "P-3m1", "property": "relaxed structure and ground state", "method": {"name": "PBE+D3", "program": "dft", "in_general": "The crystal is relaxed with density functional theory in a plane-wave PAW code, using PBE+D3, with spin. That is PBE, a GGA functional, with the D3(BJ) correction for dispersion forces. DFT starts from a learned potential's guess (PET-MAD or PET-OMat) where that lies near the starting structure, and from the starting structure too where the guess goes far. A few collinear magnetic orders are tried wherever a moment survives, and the relaxation keeps the starting symmetry unless such an order lowers it. All this is at 0 K, for perfectly ordered crystals, without zero-point energy, spin–orbit coupling or a Hubbard U."}, "structure": {"cell": {"a": 5.802, "c": 11.843}, "sites": [["Ba", "1a", 0, 0, 0], ["Ba", "2d", "1/3", "2/3", 0.2122], ["Ba", "2d", "1/3", "2/3", 0.5678], ["Ta", "2c", 0, 0, 0.3145], ["Ta", "2d", "1/3", "2/3", 0.8961], ["O", "3e", 0.5, 0, 0], ["O", "6i", 0.1643, 0.8357, 0.387], ["O", "6i", 0.1683, 0.8317, 0.8088]], "relaxed_in": "PBE+D3", "starting_structure": "a measured one from the Crystallography Open Database", "before_relaxation": {"space_group": "P-3m1", "cell": {"a": 5.789, "c": 11.82}, "sites": [["Ba", "1a", 0, 0, 0], ["Ba", "2d", "1/3", "2/3", 0.2128], ["Ba", "2d", "1/3", "2/3", 0.5696], ["Ta", "2c", 0, 0, 0.3141], ["Ta", "2d", "1/3", "2/3", 0.8971], ["O", "3e", 0.5, 0, 0], ["O", "6i", 0.1641, 0.8359, 0.3841], ["O", "6i", 0.1679, 0.8321, 0.8078]]}}, "values": {"volume_Å3_per_atom": 14.39, "density_g_per_cm3": 7.94, "formation_energy_eV_per_atom": -3.098, "band_gap_eV": 3.14, "least_direct_gap_eV": 3.17, "magnetic_order": "none"}, "measured": ["Measured at 298 K: a = 5.789 Å and c = 11.820 Å (Hojamberdiev et al., Dalton Transactions, 2016; COD 7039792). The relaxed volume is 0.7% larger. In the measured cell, the relaxed fractional coordinates put every atom within 0.04 Å of its measured place."], "notes_on_the_results": {"notes": ["Relaxed Ba₅Ta₄O₁₅: space group P-3m1, 24 atoms in the primitive cell, 14.39 Å³ per atom, 7.94 g/cm³", "Neighbours: Ba1 and Ba2 have 12 O at 2.68 to 3.02 Å [BaO₁₂ cuboctahedron]. Ba3 has 12 O (3 at 2.73, 6 at 2.95 and 3 at 3.30 Å) [BaO₁₂ anticuboctahedron]. Ta1 has 6 O (3 at 1.86 and 3 at 2.23 Å) [TaO₆ octahedron, uneven bonds, angles 82 to 100°]. Ta2 has 6 O (3 at 1.95 and 3 at 2.08 Å) [TaO₆ octahedron, angles 88 to 95°]. O1 has 2 Ta at 2.08 Å (180° apart) and 4 Ba (2 at 2.90 and 2 at 3.02 Å). O2 has 1 Ta at 1.86 Å and 4 Ba (1 at 2.68, 1 at 2.73 and 2 at 2.95 Å). O3 has 2 Ta at 1.95 and 2.23 Å (171° apart) and 4 Ba (1 at 2.83, 2 at 2.91 and 1 at 3.30 Å). The shortest Ba–Ta distance is 3.56 Å and Ba–Ba 3.72 Å.", "Formation energy: −3.098 eV per atom, from bcc Ba (space group Im-3m), bcc Ta (space group Im-3m) and O₂ molecules.", "Magnetism: no moments survive from a start with parallel spins.", "Band gap (PBE+D3): 3.14 eV, indirect, from A to Γ. At their nearest, the two edges' k-points lie 0.27 Å⁻¹ apart. The least direct gap is 3.17 eV, at A."]}, "run_times": {"this_calculation": ["PBE+D3 single point, 2 runs (24 atoms): 11 s (36 k-points, spin-polarised) and 13 s (196 k-points) on 4 vCPUs (AMD EPYC).", "PBE+D3 relaxation (24 atoms, 36 k-points, 6 steps): 11 s on 4 vCPUs (AMD EPYC).", "PBE+D3 single point with band energies (24 atoms, 36 k-points, bands at 46 k-points): 5 s on 16 vCPUs (AMD EPYC).", "PBE+D3 single point with band energies (24 atoms, 36 k-points, bands at 9 k-points): 6 s on 4 vCPUs (AMD EPYC).", "s-dftd3, D3 dispersion energies at several volumes (24 atoms): 1 s on 4 vCPUs (AMD EPYC).", "Together these used 4.1 vCPU-minutes."]}}